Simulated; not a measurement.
{"formula": "Zr2Ni21B6", "space_group": "Fm-3m", "property": "relaxed structure and formation energy", "method": {"name": "r²SCAN", "program": "dft", "known_error": "On alloys and other crystals with few anions or none in our tests, it missed measured formation enthalpies by 0.05 eV per atom and volumes by 1.5% on average. Its competing phases and elements may have used one too. Put on one zero, their energies agreed within 0.13 meV per atom in nine of ten, but about one magnetic run in fifty ended in another state."}, "notes": ["A learned potential took the relaxation's first steps, and DFT finished it. No distortion of lower symmetry was looked for, except any that an order of spins or orbitals brings, so the crystal may be unstable against one.", "The hull is built from a list of measured and predicted phases of these elements, in the same method. Most of those were relaxed by a learned potential and then loosely by DFT, which in a few left the potential's cell as it was.", "In our tests the cohesive energies of 22 transition metals missed by 0.4 eV per atom on average, and a compound carries its elements' errors in proportion.", "The states at the Fermi level are averaged over about 0.1 eV.", "A label such as Ni1 counts that element's sites, in the structure's order.", "Our list of phases has no other structure of this formula, so none was compared."], "values": {"formation_energy_eV_per_atom": -0.364, "energy_above_hull_meV_per_atom": 0, "cohesive_energy_eV_per_atom": 5.41, "band_gap_eV": 0.0, "states_at_fermi_level_per_eV_per_atom": 0.66, "unenhanced_sommerfeld_coefficient_mJ_per_K2_per_mol_of_atoms": 1.56, "density_g_per_cm3": 8.5, "volume_Å3_per_atom": 9.97, "magnetic_order": "none", "dimensions_of_bonding": 3, "is_polar": false, "nearest_neighbours_Å": {"Ni–B": 2.06, "Ni–Ni": 2.39, "Zr–Ni": 2.47}, "neighbours": {"Zr": "16 Ni (4 at 2.47 and 12 at 2.88 Å)", "Ni1": "12 Ni at 2.52 Å", "Ni2": "3 B at 2.09 Å, 9 Ni (3 at 2.39 and 6 at 2.63 Å) and 1 Zr at 2.47 Å", "Ni3": "2 B at 2.06 Å (151° apart), 10 Ni (1 at 2.39, 5 at 2.52 and 4 at 2.63 Å) and 2 Zr at 2.88 Å", "B": "8 Ni (4 at 2.06 and 4 at 2.09 Å) [BNi₈ square antiprism]"}, "lowest_mixture_of_other_formulas": [{"formula": "Zr3Ni20B6", "space_group": "Fm-3m", "share_of_atoms": 0.667, "formation_energy_eV_per_atom": -0.426, "structure_is_from": "the Materials Project"}, {"formula": "Ni3B", "space_group": "Pnma", "share_of_atoms": 0.276, "formation_energy_eV_per_atom": -0.241, "structure_is_from": "the Materials Project"}, {"formula": "Ni", "share_of_atoms": 0.058}], "energy_above_that_mixture_meV_per_atom": -14}, "measured": ["Measured at an unlisted temperature: a = 10.628 Å (Dopovidi Akademii Nauk Ukrains'koi RSR, page 772, 1966; COD 1511632). The relaxed volume is 3.6% smaller. In the measured cell, the relaxed fractional coordinates put every atom within 0.07 Å of its measured place.", "Measured: volume 10.35 Å³/atom (diffraction)."], "structure": {"cell": {"a": 10.497}, "sites": [["Zr", "8c", 0.25, 0.25, 0.25], ["Ni", "4a", 0, 0, 0], ["Ni", "32f", 0.386, 0.386, 0.386], ["Ni", "48h", 0, 0.1695, 0.1695], ["B", "24e", 0.2686, 0, 0]], "relaxed_in": "r²SCAN", "before_relaxation": {"source": "a measured one from the Crystallography Open Database", "space_group": "Fm-3m", "cell": {"a": 10.628}, "sites": [["Zr", "8c", 0.25, 0.25, 0.25], ["Ni", "4a", 0, 0, 0], ["Ni", "32f", 0.385, 0.385, 0.385], ["Ni", "48h", 0, 0.165, 0.165], ["B", "24e", 0.275, 0, 0]]}}, "notes_on_the_results": {"notes": ["The formation energy is relative to ω-Zr (lower in r²SCAN than its usual form), ferromagnetic fcc Ni and α-rhombohedral B.", "The relaxed crystal is itself among the listed phases, one from the Materials Project, and the Materials Project or the COD lists a sample in its space group.", "No lower state came from starting with parallel or opposed spins."]}, "run_times": {"relaxation_and_ground_state": ["The learned potential PET-OMat, first guess at the structure, which DFT may not use (29 atoms): 10 s on 4 vCPUs (AMD EPYC).", "r²SCAN single point, 6 runs (29 atoms): from 15 s (5×5×5 k-mesh, light settings) to 48 s (5×5×5 k-mesh, spin-polarised, light settings) on 4 vCPUs (AMD EPYC), summing to 3.1 min.", "r²SCAN single point, 3 runs: from 14 s (29 atoms, 7×7×7 k-mesh) to 78 s (58 atoms, 64 k-points, spin-polarised, light settings) on 16 vCPUs (AMD EPYC), summing to 2.4 min.", "r²SCAN relaxation (29 atoms, 5×5×5 k-mesh, 5 steps): 14 s on 16 vCPUs (AMD EPYC).", "r²SCAN single point with band energies (29 atoms, 6×6×6 k-mesh, bands at 47 k-points): 21 s on 16 vCPUs (AMD EPYC).", "Together these used 60 vCPU-minutes."]}}